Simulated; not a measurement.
{"title": "Selective deposition: H₂ [hydrogen] on what RuO₄ [ruthenium tetroxide] leaves on methylated amorphous SiO₂ (a model of SiOCH), with 2.8 Si–CH₃ and 1.4 OH per nm²", "notation": "A star marks what is bound to the surface. ·H marks a molecule or ligand that has taken up a hydrogen. ·H₂ marks one that has taken up two. μ-O is an oxo ligand that also binds the face. Where an atom is called the face's, it may be the fragment's.", "series": [{"series": "Selective deposition: H₂ [hydrogen] on what RuO₄ [ruthenium tetroxide] leaves on each surface", "what_changes": "the surface"}, {"series": "Selective deposition: H₂ [hydrogen] on what each precursor leaves on methylated amorphous SiO₂ (a model of SiOCH), with 2.8 Si–CH₃ and 1.4 OH per nm²", "what_changes": "the precursor"}, {"series": "Selective deposition: each co-reactant on what RuO₄ [ruthenium tetroxide] leaves on methylated amorphous SiO₂ (a model of SiOCH), with 2.8 Si–CH₃ and 1.4 OH per nm²", "what_changes": "the co-reactant"}], "method": {"slab": "The slab was cut from a glass that the learned potential PET-MAD-S 1.6 quenched from the melt, and that r²SCAN+rVV10 relaxed to zero stress. Its lower part is held, and the cut bonds there are capped with H or OH. That potential chose which silanols to condense, and CH₃ then took the place of four of the six OH that were left. One OH lies in the open, and the other is sheltered, on a Si that also bears a CH₃. r²SCAN+rVV10 relaxed that, and found none of a learned potential's annealed forms lower. It carries the product of the fastest first reaction that was found, C–H* + RuO₄ → C–(RuO₄·H)*. For this record DFT relaxed all but the 34 held atoms of the slab's 114 (RuSi₂₉C₄H₂₀O₆₀), in a periodic cell of 12.05 by 12.04 Å at 91° (1.45 nm²) that is 27.5 Å high.", "dft": "Plane-wave PAW DFT, with a cutoff of 540 eV (around which the plane waves fade out), the Γ point alone, Gaussian smearing of 0.01 eV and a dipole correction. Each gas is one molecule in a box, at the same cutoff. Structures were converged on r²SCAN+rVV10's own forces, to 0.03 eV/Å unless a doubt says otherwise, by our optimiser, in which a learned potential only chooses the next point. Each energy is then a single point with a search for lower electronic states, magnetic ones included. The values in HSE06-D3(BJ), optB88-vdW, rev-vdW-DF2 and ωB97M-V are such single points on r²SCAN+rVV10's structures, and not those methods' own minima or saddles. ωB97M-V was run only where r²SCAN+rVV10 gives the slab a gap of over 1.2 eV in all the states concerned.", "search_for_poses": "The bound state is the lowest unreacted one that the searches for reactions met, so only places near the reacting sites were tried.", "search_for_reactions": "The sorts of reaction were chosen by rule, from the molecule's groups and the face's sites. Each was searched with the potential PET-MAD (PET-MAD-S 1.6, learned from r²SCAN without spin), with D3(BJ) added, from many docked starts at a few sites of each kind, by climbing from half-made bonds and by driving them. A second search with a learned potential proposed further paths. DFT followed the likeliest paths of the likeliest sorts, going by their tops and by how firmly their products are held. A product is its own path's, and a lower one may lie at another site. A saddle has a negative curvature in DFT, and was followed down on both sides. No barrier was searched for between the gas, the bound state and a path's own start. A lower path, or another reaction altogether, may exist.", "warnings": "The optimiser's points go through the program's interface for dynamics, which can warn of a trajectory's energy whenever the search jumps to an unrelated structure. A real change of electronic state at a given structure shows against its single point, and is then listed as a doubt.", "states": "All of these are r²SCAN+rVV10's, unless a key names another method. An atom's number is its place in the cell, and a bonded neighbour is any atom within about 1.3 times the sum of the covalent radii, which at a saddle can be a mere contact. Energies count from the surface before the step, with any arriving gas far away. An imaginary wavenumber is from DFT's curvature along a direction that the optimiser's model gave, so its size is a lower limit. Atoms' moments are Hirshfeld's. A slab's gap and edges are those of the whole thin slab at its k-points, surface states and underside included, so they aren't the material's own. Where a molecule has no bound empty level, its LUMO is a state of its box. The dipole is the whole cell's, and is positive where its positive end is on top. Lists of vibrations hold the other atoms still, and so can give a smaller imaginary one. Positions are those of the molecule and the atoms that hold it, with the vacuum along +z."}, "known_errors": ["This method's transition states missed our check against measurements: r²SCAN+rVV10 put 18 of 19, mostly of small molecules on silicon and metals, lower against the gas than experiments do, and was off by 0.38 eV on average (76% of their mean size, or 3.7 decades in a rate at 250 °C), and rev-vdW-DF2 by 0.30 eV (59%). A second check judged r²SCAN+rVV10's mean errors by pass marks that we fixed beforehand. Its measurements are mostly of small molecules, and its desorptions mostly of weakly bound ones, near 200 K. The 55 free-energy barriers to desorption from metals were 22% off, mostly too high, which passes, but is no better than guessing one value for all (rev-vdW-DF2 was 30% off, mostly too low, and misses). Without Au and Ag r²SCAN+rVV10's error is 32%, which would miss. The 31 on bare oxides and graphite were 18% off, which passes (rev-vdW-DF2 was 29% off, and misses). The 20 prefactors of desorption were 1.5 decades off, mostly too high, which only just passes, but is no better than guessing one value for all. The 16 free-energy barriers to a first reaction on metals were 26% off, mostly too low, which misses (rev-vdW-DF2 was 26% off, mostly too low, and misses). The 14 free-energy barriers to a layer's decomposition on metals were 51% off, mostly too high, which misses, and is no better than guessing one value for all (rev-vdW-DF2 was 50% off, and misses). The worst was four times too high, in a perfect layer that left its fragments no free site, and 3 more layers gave no value. The 10 chances that a precursor reacts at a collision were 4.2 decades off, too high in 8, which misses, and is no better than guessing one value for all (rev-vdW-DF2 was 4.0 decades off, too high in 8, and misses). About half of those references are our estimates from the dose that saturates a face, whereas the calculation is for its best site. The 12 chances that H₂ or CH₄ reacts at a collision with a metal were 1.6 decades off, too high in 12, which passes (rev-vdW-DF2 was 1.0 decades off, too high in 10, and passes). The 43 full layers' densities were 27% off, which misses. On metals the outcome was right for 42 of 43 molecules that react on heating, and 18 of 27 that leave whole, which misses. Another 5 of its slowest cases hadn't ended. No rate was checked for a precursor of Mo, Ru or Hf, on a native oxide, or for any precursor on a layer.", "In r²SCAN+rVV10, 39 bound states moved by 0.02 eV on average (1% of the binding), and by 0.2 eV at most. The tops of 34 fastest reactions moved by 0.11 eV (11% of the barrier): four were lower by 0.1 to 0.5 eV, and three were higher, the worst by 0.8 and 1.2 eV. Once a slower reaction's top fell by 0.5 eV, which made it the fastest. Both searches share their potentials and their rules for sites, so they can miss the same path.", "Outside the rates, energies are electronic ones, extrapolated to no smearing, with no zero-point, thermal or entropy terms and no spin–orbit coupling. They hold for this slab and coverage, and the slab's size wasn't varied for this case.", "The face is one ideal slab, without steps, defects or impurities other than any that its description names, and it carries one such molecule in each cell.", "These are calculated steps on ideal slabs, and no forecast of whether or where a film grows, even where the methods agree. A rule that we built on such steps called 22 of 50 published cases of selective deposition rightly (44%), where always saying “no selectivity” gets 25.", "The SiOCH slab may not be in its lowest form. "], "doubts": ["This is one patch of 1.5 nm² of one glass, whose sites differ from each other and from other patches'. It has strained small rings, and hollows about 5 Å deep. Its methyls are all on top, where a real low-k film also has them inside, and often pores.", "Some of these results are doubtful; see the notes after them."], "binding": {"value": {"quantity": "adsorption energy, which is negative where it binds. With its sign turned it's the barrier to desorption, if none lies in the way of adsorption", "eV": {"r²SCAN+rVV10": -0.08, "HSE06-D3(BJ)": -0.09, "optB88-vdW": -0.08, "rev-vdW-DF2": -0.06, "ωB97M-V": -0.08}, "agreement": "The slab's 5 methods with dispersion agree on the sign, and span 0.03 eV, about a value near zero."}, "held_by": "no bond or hydrogen bond, going by distances", "shortest_distances_Å": {"its H to the face's Ru": 2.99}, "states": {"the surface alone": {"bonded_neighbours_Å": {"Ru110": "O111 1.67, O112 1.69, O113 1.87, O114 1.87"}, "bader_charges_e": {"Ru110": 2.08}, "gap_eV": {"r²SCAN+rVV10": 1.71, "HSE06-D3(BJ)": 3.17}, "band_edges_from_the_vacuum_eV": {"r²SCAN+rVV10": {"highest_filled": -6.86, "lowest_empty": -5.16}, "HSE06-D3(BJ)": {"highest_filled": -8.02, "lowest_empty": -4.84}}, "dipole_e_Å": -0.3}, "the free molecule": {"bonded_neighbours_Å": {"H115": "H116 0.74", "H116": "H115 0.74"}, "bader_charges_e": {"H115": 0.0, "H116": 0.0}, "homo_lumo_gap_eV": {"r²SCAN+rVV10": 10.91, "HSE06-D3(BJ)": 11.49}}, "the bound molecule": {"bonded_neighbours_Å": {"Ru110": "O111 1.67, O112 1.69, O113 1.87, O114 1.87", "H115": "H116 0.75", "H116": "H115 0.75"}, "bader_charges_e": {"Ru110": 2.08, "H115": -0.02, "H116": 0.03, "sum over the atoms from the gas": 0.01}, "gap_eV": {"r²SCAN+rVV10": 1.7, "HSE06-D3(BJ)": 3.16}, "dipole_e_Å": -0.31}}, "vibrations": {"method": "r²SCAN+rVV10, harmonic, with imaginary wavenumbers written as negative", "moving_atoms": "H2", "zero_point_energy_less_the_reactants_eV": 0.06, "wavenumbers_per_cm": [4365, 365, 240, 220, 145, 118]}, "positions_Å": "Ru110 14.20 3.45 16.23; O111 14.32 3.59 17.89; O112 13.61 2.14 15.34; O113 13.28 4.97 15.64; O114 15.67 4.24 15.38; H115 16.00 1.33 17.30; H116 16.29 1.19 16.63"}, "reactions": [{"sort": "transfer of its hydrogen to the fragment's O", "equation": "RuO₂(OH)(μ-O)* + H₂ → RuHO(OH)₂(μ-O)*", "reacting_bonds": {"where_the_path's_search_began": "at the grafted Ru, with the molecule's hydrogen going straight to the O", "bonds_to_form": ["H116–O112", "Ru110–H115"], "bonds_to_break": ["H115–H116"]}, "outcome": "One saddle was found on the path.", "values": [{"quantity": "barrier, from the bound molecule to the highest saddle", "eV": {"r²SCAN+rVV10": 1.11, "HSE06-D3(BJ)": 1.24, "optB88-vdW": 1.21, "rev-vdW-DF2": 1.13, "ωB97M-V": 1.31}, "agreement": "The slab's 5 methods with dispersion span 0.20 eV, or 18% of r²SCAN+rVV10's value."}, {"quantity": "energy of the highest saddle, from the reactants apart", "eV": {"r²SCAN+rVV10": 1.03, "HSE06-D3(BJ)": 1.15, "optB88-vdW": 1.12, "rev-vdW-DF2": 1.08, "ωB97M-V": 1.23}, "agreement": "The slab's 5 methods with dispersion agree on the sign, and span 0.20 eV, or 19% of r²SCAN+rVV10's value."}, {"quantity": "reaction energy with all the products on the surface, from the reactants apart", "eV": {"r²SCAN+rVV10": -0.86, "HSE06-D3(BJ)": -1.02, "optB88-vdW": -0.66, "rev-vdW-DF2": -0.67, "ωB97M-V": -1.11}, "agreement": "The slab's 5 methods with dispersion agree on the sign, and span 0.45 eV, or 52% of r²SCAN+rVV10's value."}], "notes": ["Where two minima follow each other on the path, the saddle between them wasn't located. They can differ in conformation or in bonding."], "states": [{"state": "the path's start", "is": "a minimum", "energy_eV": -0.08, "lengths_Å": {"H116–O112": 3.13, "Ru110–H115": 2.98, "H115–H116": 0.75}, "bonded_neighbours_Å": {"Ru110": "O111 1.67, O112 1.69, O113 1.87, O114 1.87", "O112": "Ru110 1.69", "H115": "H116 0.75", "H116": "H115 0.75"}, "bader_charges_e": {"Ru110": 2.08, "O112": -0.74, "H115": -0.02, "H116": 0.03, "sum over the atoms from the gas": 0.01}, "gap_eV": {"r²SCAN+rVV10": 1.7, "HSE06-D3(BJ)": 3.16}, "dipole_e_Å": -0.31}, {"state": "intermediate 1", "is": "a minimum", "energy_eV": -0.08, "lengths_Å": {"H116–O112": 3.13, "Ru110–H115": 3.05, "H115–H116": 0.75}}, {"state": "the saddle", "is": "a saddle", "energy_eV": 1.03, "lengths_Å": {"H116–O112": 1.37, "Ru110–H115": 1.81, "H115–H116": 0.98}, "angles_deg": {"H115–H116–O112": 143, "H116–H115–Ru110": 74}, "imaginary_wavenumber_per_cm": 1619, "bonded_neighbours_Å": {"Ru110": "O111 1.66, O112 1.82, O114 1.87, O113 1.89, H116 1.80, H115 1.81", "O112": "Ru110 1.82", "H115": "H116 0.98, Ru110 1.81", "H116": "H115 0.98, Ru110 1.80"}, "bader_charges_e": {"Ru110": 2.03, "O112": -0.88, "H115": -0.22, "H116": 0.36, "sum over the atoms from the gas": 0.14}, "gap_eV": {"r²SCAN+rVV10": 1.34, "HSE06-D3(BJ)": 2.65}, "dipole_e_Å": -0.23}, {"state": "the path's end", "is": "a minimum", "energy_eV": -0.86, "lengths_Å": {"H116–O112": 0.97, "Ru110–H115": 1.59, "H115–H116": 2.1}, "bonded_neighbours_Å": {"Ru110": "H115 1.59, O111 1.64, O114 1.88, O112 1.91, O113 1.93", "O112": "H116 0.97, Ru110 1.91", "H115": "Ru110 1.59", "H116": "O112 0.97"}, "bader_charges_e": {"Ru110": 1.9, "O112": -1.03, "H115": -0.08, "H116": 0.58, "sum over the atoms from the gas": 0.49}, "gap_eV": {"r²SCAN+rVV10": 2.44, "HSE06-D3(BJ)": 3.7}, "dipole_e_Å": -0.32}], "vibrations_at_its_top": {"method": "r²SCAN+rVV10, harmonic, with imaginary wavenumbers written as negative", "moving_atoms": "H2ORu", "zero_point_energy_less_the_reactants_eV": 0.11, "wavenumbers_per_cm": [1949, 1834, 1073, 977, 792, 535, 426, 319, 264, 218, 171, -1619]}, "positions_Å": {"the saddle": "Ru110 14.47 3.63 16.11; O111 14.71 3.62 17.75; O112 13.37 2.52 15.18; O113 13.35 5.11 15.77; O114 15.73 4.62 15.14; H115 15.46 2.14 15.87; H116 14.59 1.96 15.45", "the path's end": "Ru110 14.72 3.77 15.93; O111 15.21 3.50 17.48; O112 13.38 2.56 15.32; O113 13.37 5.13 15.68; O114 15.75 5.10 15.09; H115 15.63 2.85 15.00; H116 13.82 1.79 14.91"}}, {"sort": "addition of its H–H to the fragment's oxygen", "equation": "RuO₂(OH)(μ-O)* + H₂ → (RuO₂(OH)(μ-O)·H₂)*, with its H–H bond parted", "reacting_bonds": {"where_the_path's_search_began": "with its H going to an oxo ligand, and the H to an O atom bonded to one Ru", "bonds_to_form": ["H115–O112", "H116–O111"], "bonds_to_break": ["H115–H116"]}, "outcome": "One saddle was found on the path. The product has a lower form, which a learned potential found and DFT relaxed, and the way to it wasn't calculated. The reaction energy is that form's.", "doubts": ["Some of these results are doubtful; see the notes after them."], "values": [{"quantity": "barrier, from the bound molecule to the highest saddle", "eV": {"r²SCAN+rVV10": 1.3, "HSE06-D3(BJ)": 1.39, "optB88-vdW": 1.42, "rev-vdW-DF2": 1.31}, "agreement": "The slab's 4 methods with dispersion span 0.12 eV, or 9% of r²SCAN+rVV10's value."}, {"quantity": "energy of the highest saddle, from the reactants apart", "eV": {"r²SCAN+rVV10": 1.22, "HSE06-D3(BJ)": 1.3, "optB88-vdW": 1.34, "rev-vdW-DF2": 1.25}, "agreement": "The slab's 4 methods with dispersion agree on the sign, and span 0.12 eV, or 10% of r²SCAN+rVV10's value."}, {"quantity": "reaction energy with all the products on the surface, from the reactants apart", "eV": {"r²SCAN+rVV10": -1.77, "HSE06-D3(BJ)": -2.41, "optB88-vdW": -1.29, "rev-vdW-DF2": -1.31}, "agreement": "The slab's 4 methods with dispersion agree on the sign, and span 1.12 eV, or 63% of r²SCAN+rVV10's value."}], "states": [{"state": "the saddle", "is": "a saddle", "energy_eV": 1.22, "lengths_Å": {"H115–O112": 1.48, "H116–O111": 1.85, "H115–H116": 0.83}, "angles_deg": {"H116–H115–O112": 139, "H115–H116–O111": 106}, "imaginary_wavenumber_per_cm": 573, "bonded_neighbours_Å": {"O111": "Ru110 1.68", "O112": "Ru110 1.81", "H115": "H116 0.83", "H116": "H115 0.83"}, "bader_charges_e": {"O111": -0.66, "O112": -0.77, "H115": 0.15, "H116": -0.01, "sum over the atoms from the gas": 0.14}, "gap_eV": {"r²SCAN+rVV10": 1.03, "HSE06-D3(BJ)": 2.46}, "dipole_e_Å": -0.63, "other_bonds_since_the_reactants": "O106–Ru110 formed"}, {"state": "the settled product", "bonded_neighbours_Å": {"O111": "H116 0.97, Ru110 1.84", "O112": "H115 0.97, Ru110 1.98", "H115": "O112 0.97", "H116": "O111 0.97"}, "bader_charges_e": {"O111": -0.97, "O112": -1.08, "H115": 0.52, "H116": 0.56}, "gap_eV": {"r²SCAN+rVV10": 2.08, "HSE06-D3(BJ)": 3.69}, "dipole_e_Å": 0.09}], "notes_on_the_results": {"doubts": ["The path's start lies 0.70 eV above the adsorbed complex. No path up to it was converged, so a higher saddle may lie there.", "A lower electronic state turned up at the path's start, and was relaxed there. The path itself was followed in a higher one.", "The total spin changes between the reactants apart and the path's start. The crossing between the spin states wasn't calculated, and may lie higher or slow the step.", "The total spin changes between the path's start and the saddle. The crossing between the spin states wasn't calculated, and may lie higher or slow the step."]}}, {"sort": "transfer of its hydrogen to the fragment's OH", "equation": "RuO₂(OH)(μ-O)* + H₂ → RuHO₂(μ-O)* + H₂O", "reacting_bonds": {"where_the_path's_search_began": "at the grafted Ru, with the molecule's hydrogen going straight to the OH", "bonds_to_form": ["H116–O114", "Ru110–H115"], "bonds_to_break": ["H115–H116"], "bonds_free_to_break_or_stay": ["Ru110–O114"]}, "outcome": "One saddle was found on the path.", "values": [{"quantity": "barrier, from the bound molecule to the highest saddle", "eV": {"r²SCAN+rVV10": 1.38, "HSE06-D3(BJ)": 1.39, "optB88-vdW": 1.44, "rev-vdW-DF2": 1.38, "ωB97M-V": 1.57}, "agreement": "The slab's 5 methods with dispersion span 0.19 eV, or 14% of r²SCAN+rVV10's value."}, {"quantity": "energy of the highest saddle, from the reactants apart", "eV": {"r²SCAN+rVV10": 1.3, "HSE06-D3(BJ)": 1.3, "optB88-vdW": 1.36, "rev-vdW-DF2": 1.32, "ωB97M-V": 1.49}, "agreement": "The slab's 5 methods with dispersion agree on the sign, and span 0.19 eV, or 15% of r²SCAN+rVV10's value."}, {"quantity": "energy of the path's last minimum, from the reactants apart. It lies near or above the products apart, and no barrier between the two is known", "eV": {"r²SCAN+rVV10": 0.23, "HSE06-D3(BJ)": 0.15, "optB88-vdW": 0.36, "rev-vdW-DF2": 0.3, "ωB97M-V": 0.16}, "agreement": "The slab's 5 methods with dispersion agree on the sign, and span 0.21 eV, or 91% of r²SCAN+rVV10's value."}, {"quantity": "reaction energy with the by-product in the gas, from the reactants apart", "eV": {"r²SCAN+rVV10": 0.03, "HSE06-D3(BJ)": -0.27, "optB88-vdW": 0.11, "rev-vdW-DF2": 0.04, "ωB97M-V": -0.34}, "agreement": "The slab's 5 methods with dispersion disagree on the sign, and span 0.45 eV."}], "notes": ["HSE06-D3(BJ)'s values are less sure, since the program warned of the saddle (dispersion reference change)."], "states": [{"state": "the saddle", "is": "a saddle", "energy_eV": 1.3, "lengths_Å": {"H116–O114": 1.25, "Ru110–H115": 1.83, "H115–H116": 1.07, "Ru110–O114": 2.0}, "angles_deg": {"H115–H116–O114": 141, "Ru110–O114–H116": 69, "H116–H115–Ru110": 79, "O114–Ru110–H115": 69}, "imaginary_wavenumber_per_cm": 1455, "bonded_neighbours_Å": {"Ru110": "O111 1.67, O112 1.72, O113 1.92, O114 2.00, H115 1.83, H116 1.93", "O114": "H93 0.98, H116 1.25, Ru110 2.00", "H115": "Ru110 1.83", "H116": "O114 1.25, Ru110 1.93"}, "bader_charges_e": {"Ru110": 2.0, "O114": -1.07, "H115": -0.28, "H116": 0.44}, "moments_muB": {"cell": 0.0, "O112": -0.23, "O111": 0.18}, "gap_eV": {"r²SCAN+rVV10": 1.26, "HSE06-D3(BJ)": 2.58}, "dipole_e_Å": -0.44}, {"state": "the path's end", "is": "a minimum", "energy_eV": 0.23, "lengths_Å": {"H116–O114": 0.97, "Ru110–H115": 1.6, "H115–H116": 2.63, "Ru110–O114": 2.05}, "bonded_neighbours_Å": {"Ru110": "H115 1.60, O111 1.66, O112 1.75, O113 2.01, O114 2.05", "O114": "H116 0.97, H93 0.99, Ru110 2.05", "H115": "Ru110 1.60", "H116": "O114 0.97"}, "bader_charges_e": {"Ru110": 1.85, "O114": -1.16, "H115": -0.13, "H116": 0.64}, "gap_eV": {"r²SCAN+rVV10": 1.28, "HSE06-D3(BJ)": 2.52}, "dipole_e_Å": -0.68}, {"state": "the surface after the step", "is": "a minimum", "lengths_Å": {"Ru110–H115": 1.58}, "bonded_neighbours_Å": {"Ru110": "H115 1.58, O111 1.67, O112 1.69, O113 1.88", "H115": "Ru110 1.58"}, "bader_charges_e": {"Ru110": 1.79, "H115": -0.04}, "gap_eV": {"r²SCAN+rVV10": 1.71, "HSE06-D3(BJ)": 3.19}, "band_edges_from_the_vacuum_eV": {"r²SCAN+rVV10": {"highest_filled": -6.93, "lowest_empty": -5.22}, "HSE06-D3(BJ)": {"highest_filled": -7.99, "lowest_empty": -4.8}}, "dipole_e_Å": -0.2}]}], "rates": {"about": "Rates are by transition-state theory, from each named method's energies on r²SCAN+rVV10's structures, with a value for each temperature. The spread is the range of the methods' logarithms. rev-vdW-DF2 and optB88-vdW are close kin, so their agreement shows little. Gases are ideal, with their translation, rigid rotation, symmetry number and spin. Calculated vibrations are r²SCAN+rVV10's harmonic ones, of the whole molecule and of the surface's light atoms that it engages. A small imaginary one counts as real, and any under 50 cm⁻¹ is raised to that. Estimated vibrations come from a rule of ours, which turns a gas's rigid motions into soft vibrations and is fitted to calculated ones, so their prefactors are only typical ones. On 919 calculated states, most of them outside that fit, it misses the free energy's thermal part by 12% on average (about 13-fold in a rate at 280 °C), and by far more with bulky ligands, so it's shifted to match a like calculated state where there is one. Where H₂ meets a precursor's fragment, the estimate for a top or an added product is instead the median of the like calculated ones, which misses those by 7% on average. Every site is taken to cover 0.2 nm², to match the calculated one, to ignore its neighbours and to trap each molecule that strikes it while it's empty. Desorption follows from that by detailed balance. “At once” marks a constant over kT/h, about 10¹³ s⁻¹, where this theory fails and no spread is given. A reaction's rate is how fast an unreacted site is converted for good, if that were its only reaction. A product can fall back until its by-product leaves, or until a further step uses it up, which is assumed to take a second. Only the time that a site spends unreacted is counted, so a rate can exceed that step's. The rate includes the wait for a molecule, so it can't exceed the collisions, and methods that all reach that limit may still differ on the barrier. Tunnelling, other conformers and a weakly bound molecule's free gliding are left out, so the spread isn't the whole error. These are single steps on an ideal face, and not rates of growth.", "celsius": [150, 250, 350, 450], "gas_pressure_Pa": 10, "log10_collisions_with_a_site_per_second": [5.3, 5.2, 5.2, 5.1], "the_whole_molecule": {"vibrations": "calculated", "entropy_of_adsorption_J_per_mol_K_at_250_C_and_1_bar": -80, "desorption": {"log10_rate_constant_per_second": {"r²SCAN+rVV10": ["at once", "at once", "at once", "at once"], "rev-vdW-DF2": ["at once", "at once", "at once", "at once"], "optB88-vdW": ["at once", "at once", "at once", "at once"], "HSE06-D3(BJ)": ["at once", "at once", "at once", 13.2], "ωB97M-V": ["at once", "at once", "at once", "at once"]}}, "log10_share_of_sites_taken_if_it_did_not_react": {"r²SCAN+rVV10": [-8.0, -8.1, -8.1, -8.1], "rev-vdW-DF2": [-8.3, -8.3, -8.3, -8.2], "optB88-vdW": [-8.0, -8.0, -8.1, -8.1], "HSE06-D3(BJ)": [-8.0, -8.0, -8.0, -8.0], "ωB97M-V": [-8.1, -8.1, -8.1, -8.1], "spread": [0.3, 0.3, 0.3, 0.2]}}, "reactions": [{"equation": "RuO₂(OH)(μ-O)* + H₂ → RuHO(OH)₂(μ-O)*", "note": "By r²SCAN+rVV10 at 450 °C its product mostly falls back, so its rate rests on the assumed further step, and would be higher if that is quicker.", "vibrations": "calculated", "over_its_transition_state_from_the_bound_molecule": {"log10_prefactor_per_second_at_250_C": 10.6, "arrhenius_activation_energy_eV_at_250_C": {"r²SCAN+rVV10": 1.08, "rev-vdW-DF2": 1.1, "optB88-vdW": 1.18, "HSE06-D3(BJ)": 1.21, "ωB97M-V": 1.27}, "log10_rate_constant_per_second": {"r²SCAN+rVV10": [-2.3, 0.2, 1.8, 3.0], "rev-vdW-DF2": [-2.6, 0.0, 1.7, 2.9], "optB88-vdW": [-3.5, -0.8, 1.1, 2.4], "HSE06-D3(BJ)": [-3.8, -1.0, 0.8, 2.2], "ωB97M-V": [-4.6, -1.7, 0.3, 1.7], "spread": [2.3, 1.9, 1.5, 1.3]}}, "log10_reverse_rate_constant_per_second": {"r²SCAN+rVV10": [-7.9, -3.8, -1.1, 0.9], "rev-vdW-DF2": [-6.1, -2.4, 0.1, 1.9], "optB88-vdW": [-6.5, -2.7, -0.2, 1.7], "HSE06-D3(BJ)": [-11.2, -6.5, -3.4, -1.1], "ωB97M-V": [-13.1, -8.1, -4.7, -2.2], "spread": [7.0, 5.7, 4.8, 4.1]}, "log10_rate_of_first_reaching_its_product_per_site_per_second": {"r²SCAN+rVV10": [-10.4, -7.9, -6.3, -5.1], "rev-vdW-DF2": [-10.9, -8.3, -6.6, -5.4], "optB88-vdW": [-11.5, -8.8, -7.0, -5.7], "HSE06-D3(BJ)": [-11.8, -9.0, -7.2, -5.9], "ωB97M-V": [-12.7, -9.8, -7.8, -6.4], "spread": [2.3, 1.9, 1.5, 1.3]}, "log10_rate_per_site_per_second_if_it_were_the_only_reaction": {"r²SCAN+rVV10": [-10.4, -7.9, -6.3, -6.0], "rev-vdW-DF2": [-10.9, -8.3, -7.0, -7.3], "optB88-vdW": [-11.5, -8.8, -7.2, -7.4], "HSE06-D3(BJ)": [-11.8, -9.0, -7.2, -5.9], "ωB97M-V": [-12.7, -9.8, -7.8, -6.4], "spread": [2.3, 1.9, 1.5, 1.5]}}, {"equation": "RuO₂(OH)(μ-O)* + H₂ → (RuO₂(OH)(μ-O)·H₂)*, with its H–H bond parted", "vibrations": "calculated and estimated", "over_its_transition_state_from_the_bound_molecule": {"log10_prefactor_per_second_at_250_C": 10.7, "log10_rate_constant_per_second": {"r²SCAN+rVV10": [-4.4, -1.5, 0.5, 1.9], "rev-vdW-DF2": [-4.6, -1.7, 0.3, 1.7], "optB88-vdW": [-5.9, -2.7, -0.6, 1.0], "HSE06-D3(BJ)": [-5.5, -2.4, -0.3, 1.2], "spread": [1.5, 1.2, 1.1, 0.9]}}, "log10_rate_per_site_per_second_if_it_were_the_only_reaction": {"r²SCAN+rVV10": [-12.4, -9.6, -7.6, -6.2], "rev-vdW-DF2": [-12.9, -9.9, -7.9, -6.5], "optB88-vdW": [-13.9, -10.7, -8.6, -7.1], "HSE06-D3(BJ)": [-13.4, -10.4, -8.3, -6.8], "spread": [1.5, 1.1, 1.0, 0.9]}}, {"equation": "RuO₂(OH)(μ-O)* + H₂ → RuHO₂(μ-O)* + H₂O", "vibrations": "calculated and estimated", "over_its_transition_state_from_the_bound_molecule": {"log10_prefactor_per_second_at_250_C": 10.8, "log10_rate_constant_per_second": {"r²SCAN+rVV10": [-5.0, -1.9, 0.1, 1.6], "rev-vdW-DF2": [-5.0, -1.9, 0.1, 1.6], "optB88-vdW": [-5.7, -2.5, -0.4, 1.1], "HSE06-D3(BJ)": [-5.0, -2.0, 0.0, 1.5], "ωB97M-V": [-7.2, -3.7, -1.4, 0.3], "spread": [2.2, 1.8, 1.5, 1.3]}}, "log10_rate_per_site_per_second_if_it_were_the_only_reaction": {"r²SCAN+rVV10": [-13.0, -10.0, -8.0, -6.5], "rev-vdW-DF2": [-13.3, -10.2, -8.2, -6.7], "optB88-vdW": [-13.7, -10.6, -8.5, -6.9], "HSE06-D3(BJ)": [-13.0, -10.0, -8.0, -6.5], "ωB97M-V": [-15.3, -11.8, -9.5, -7.8], "spread": [2.3, 1.8, 1.5, 1.3]}}]}, "notes_on_the_results": {"doubts": ["The fragment is taken as given. By r²SCAN+rVV10 at 250 °C and 10 Pa it forms at 10^-7.2 s⁻¹ for each site, and falls back at 10^-6.3 s⁻¹.", "D3's coefficients for Ru switch near these structures, by a step of about 0.08 eV for each such atom, so HSE06-D3(BJ)'s values are less sure."]}, "run_times": ["r²SCAN+rVV10 relaxation, with the learned potential PET-MAD choosing the steps, 15 runs (113 to 116 atoms): 56 to 451 s each on 16 vCPUs (AMD EPYC, Intel Xeon).", "r²SCAN+rVV10 single point, with a search for lower electronic states, 28 runs (113 to 116 atoms): 92 to 673 s each on 16 vCPUs (AMD EPYC, Intel Xeon).", "r²SCAN+rVV10 relaxation of a molecule in the DFT code, with the learned potential PET-MAD choosing the steps, 2 runs (2 to 3 atoms): 13 to 16 s each on 8 vCPUs (AMD EPYC).", "r²SCAN+rVV10 single point of a molecule in the DFT code, with a search for lower electronic states, 2 runs (2 to 3 atoms): 12 to 18 s each on 8 vCPUs (AMD EPYC).", "search for the step's paths with the learned potential PET-MAD and D3(BJ), 3 runs (116 atoms): 2,472 to 3,029 s each on 16 vCPUs (AMD EPYC, Intel Xeon).", "first guesses at the step's saddles with the learned potential PET-MAD and D3(BJ), 3 runs (116 atoms): 291 to 570 s each on 16 vCPUs (AMD EPYC, Intel Xeon).", "searches for saddles and their ends with a learned potential, and not DFT, 9 runs (116 atoms): 25 to 98 s each on one shared H100.", "turning groups about their bonds, with no energies, 3 runs: 2 s each on 4 vCPUs (AMD EPYC).", "checks of the proposed structures with the learned potential PET-MAD and D3(BJ), 3 runs (116 atoms): 182 to 306 s each on 8 vCPUs (AMD EPYC).", "r²SCAN+rVV10 search for saddles and their ends in the DFT code, with the learned potential PET-MAD choosing the steps, 4 runs (116 atoms): 880 to 3,472 s each on 16 vCPUs (AMD EPYC).", "anneals by molecular dynamics, and relaxations with a learned potential, and not DFT, 3 runs (113 to 116 atoms): 19 to 91 s each on one shared H100.", "rev-vdW-DF2 single point of a molecule in the DFT code, with a search for lower electronic states, 2 runs (2 to 3 atoms): 10 to 22 s each on 8 vCPUs (AMD EPYC, Intel Xeon).", "optB88-vdW single point of a molecule in the DFT code, with a search for lower electronic states, 2 runs (2 to 3 atoms): 10 to 24 s each on 8 vCPUs (AMD EPYC, Intel Xeon).", "HSE06-D3(BJ) single point of a molecule in the DFT code, with a search for lower electronic states, 2 runs (2 to 3 atoms): 9 to 24 s each on 8 vCPUs (AMD EPYC, Intel Xeon).", "ωB97M-V single point of a molecule in the DFT code, with a search for lower electronic states, 2 runs (2 to 3 atoms): 25 to 57 s each on 8 vCPUs (AMD EPYC, Intel Xeon).", "rev-vdW-DF2 single point, with a search for lower electronic states, 3 runs (114 to 116 atoms): 66 to 103 s each on 16 vCPUs (AMD EPYC, Intel Xeon).", "optB88-vdW single point, with a search for lower electronic states, 3 runs (114 to 116 atoms): 45 to 93 s each on 16 vCPUs (AMD EPYC).", "HSE06-D3(BJ) single point, with a search for lower electronic states, 3 runs (114 to 116 atoms): 17 to 24 s each on one H100.", "ωB97M-V single point, with a search for lower electronic states, 3 runs (114 to 116 atoms): 46 to 51 s each on one H100.", "rev-vdW-DF2 single points on 3 structures in the DFT code, with a search for lower electronic states, 2 runs (116 atoms): 157 to 246 s each on 16 vCPUs (AMD EPYC).", "optB88-vdW single points on 3 structures in the DFT code, with a search for lower electronic states, 2 runs (116 atoms): 228 to 248 s each on 16 vCPUs (AMD EPYC).", "HSE06-D3(BJ) single points on 3 structures in the DFT code, with a search for lower electronic states, 2 runs (116 atoms): 64 to 71 s each on one H100.", "ωB97M-V single points on 3 structures in the DFT code, with a search for lower electronic states (116 atoms): 120 s on one H100.", "rev-vdW-DF2 single points on 4 structures in the DFT code, with a search for lower electronic states (116 atoms): 335 s on 16 vCPUs (AMD EPYC).", "optB88-vdW single points on 4 structures in the DFT code, with a search for lower electronic states (116 atoms): 271 s on 16 vCPUs (AMD EPYC).", "HSE06-D3(BJ) single points on 4 structures in the DFT code, with a search for lower electronic states (116 atoms): 86 s on one H100.", "ωB97M-V single points on 4 structures in the DFT code, with a search for lower electronic states (116 atoms): 210 s on one H100.", "r²SCAN+rVV10 force constants by finite differences in the DFT code, 9 runs (114 to 116 atoms): 64 to 596 s each on 16 vCPUs (AMD EPYC, Intel Xeon).", "r²SCAN+rVV10 force constants by finite differences in the DFT code (2 atoms): 25 s on 8 vCPUs (AMD EPYC)."]}